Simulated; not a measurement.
{"formula": "Ti3Ag4", "space_group": "I4/mmm", "property": "magnetic ground state among collinear orders", "method": {"name": "r²SCAN", "program": "dft", "known_error": "On metals with no moment on V to Ni or in an f shell in our tests, it told rightly whether a magnet has a net moment or is an antiferromagnet in 4 of 7, gave moments to 7 of 18 that have no magnetic order, and made weak magnets' moments several times too large. Its competing phases and elements may have used any of our builds. Put on one zero, their energies agreed within 0.13 meV per atom in nine of ten, but about one magnetic run in fifty ended in another state."}, "notes": ["The moments are spins alone, and a site's is that within a sphere whose radius is about 0.4 of its atom's shortest bond.", "A label such as Ti1 counts that element's sites, in the structure's order.", "r²SCAN can give a metal moments that are too large, or that the real one lacks, and can choose the wrong order."], "caution": "Some of these results are doubtful; see the notes after them.", "values": {"magnetic_order": "antiferromagnetic", "kind_of_order_is_decided_in_this_method": false, "net_moment_μB_per_formula_unit": 0.0, "site_moments_μB": {"Ti1": [0.71, -0.71], "Ti2": [0.06, -0.06]}, "list_of_orders": [{"order": "the ground state's order (spins opposed in none of the Ti1–Ti1 pairs at 3.32 Å and all at 11.01 Å)", "energy_meV_per_magnetic_atom": -1.1}, {"order": "spins opposed in none of the Ti1–Ti1 pairs at 3.32 Å and half at 11.01 Å", "energy_meV_per_magnetic_atom": -0.4}, {"order": "parallel spins", "energy_meV_per_magnetic_atom": 0}, {"order": "spins opposed in 1/4 of the Ti1–Ti1 pairs at 3.32 Å and 1/4 at 11.01 Å", "energy_meV_per_magnetic_atom": 30}, {"order": "spins opposed in all of the Ti1–Ti1 pairs at 3.32 Å and half at 11.01 Å", "energy_meV_per_magnetic_atom": 94}]}, "structure": {"cell": {"a": 3.315, "c": 21.512}, "sites": [["Ti", "2a", 0, 0, 0], ["Ti", "4e", 0, 0, 0.2871], ["Ag", "4e", 0, 0, 0.1422], ["Ag", "4e", 0, 0, 0.4299]], "relaxed_in": "r²SCAN", "starting_structure": "a calculated one from the Open Quantum Materials Database"}, "ground_state": {"method": "r²SCAN", "program": "dft", "energy_above_hull_meV_per_atom": 53}, "notes_on_the_results": {"notes": ["By their coarse meshes of k-points, the list's energies can be several meV off.", "The magnetic order is undecided, since the lowest states are too close to rank with confidence. One of them has a net moment of 0.7 μB per formula unit, and the values are for another. Spins are parallel out to 10.48 Å, and opposed in all of the Ti1–Ti1 pairs at 11.01 Å and in 2/3 at 11.96 Å. The spins form alternating (001) layers, 10.8 Å apart.", "This is the lowest state found from eight collinear starts. The list's distances and energies, per magnetic atom, are from rougher runs with fewer k-points, on the structure relaxed from parallel spins. With the full k-points, and relaxed only where that promised a gain, this state lies 3.1 meV per magnetic atom below parallel spins. Relaxing this order promised next to no gain, so its structure is the one to which the parallel start relaxed. The list leaves out further states, from +37 up. The atoms that count as magnetic here are 1/3 of the Ti."]}}